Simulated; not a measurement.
{"formula": "Ba3V2Se8", "space_group": "R-3m", "property": "band gap under pressure", "method": {"name": "r²SCAN+rVV10, from cells of slightly less and more volume with the shape and atoms relaxed, at 0 K", "program": "dft", "known_error": "In our tests of r²SCAN on nine mostly stiff crystals without moments, the gap's dE/d ln V was on average 1.0 eV from the measured one and its dE/dP 7 meV per GPa, though a soft crystal's error per GPa can be many times that."}, "caution": "Some of these results are doubtful; see the notes after them.", "values": {"gap_slope_with_pressure_meV_per_GPa": -24.2, "gap_slope_with_log_volume_eV": 0.94, "least_direct_gap_slope_with_log_volume_eV": 1.15, "hydrostatic_bulk_modulus_GPa": 38.6}, "structure": {"cell": {"a": 6.942, "c": 27.347}, "sites": [["Ba", "3a", 0, 0, 0], ["Ba", "6c", 0, 0, 0.2099], ["V", "6c", 0, 0, 0.4075], ["Se", "6c", 0, 0, 0.3251], ["Se", "18h", 0.1595, 0.8405, 0.1052]], "relaxed_in": "r²SCAN+rVV10", "starting_structure": "a calculated one from the Open Quantum Materials Database"}, "ground_state": {"method": "r²SCAN+rVV10", "program": "dft", "energy_above_hull_meV_per_atom": 14, "band_gap_eV": 0.97, "magnetic_order": "none"}, "notes_on_the_results": {"notes": ["With 2% less and more volume (steps of 0.02 in ln V), and the shape and atoms relaxed, the pressure changes by +0.81 and −0.74 GPa, which is a bulk modulus of 38.6 GPa. Each 1% of volume changes a by 0.39% and c by 0.23%.", "The r²SCAN+rVV10 gap changes by −19 meV when squeezed and by +19 meV when stretched, so dE/d ln V is 0.94 eV and dE/dP is −24.2 meV per GPa.", "The least direct gap changes by −23 meV when squeezed and by +23 meV when stretched, so its dE/d ln V is 1.15 eV and its dE/dP is −29.9 meV per GPa.", "A slope of under 1 eV in the volume is within the method's error, so even its sign is unsure.", "The remaining notes are on the crystal's structure and ground state.", "At its size, the gap in r²SCAN+rVV10 is typically 20 to 40% too narrow, by our tests, and can be under half the real one."]}, "run_times": {"this_property": ["r²SCAN+rVV10 relaxation in a fixed cell, 5 runs (13 atoms, 108 k-points): from 10 s (1 step) to 18 s (5 steps) on 16 vCPUs (AMD EPYC), summing to 68 s.", "r²SCAN+rVV10 single point with band energies, 3 runs (13 atoms, bands at 28 k-points): from 9 s (108 k-points) to 10 s (25 k-points) on 16 vCPUs (AMD EPYC), summing to 29 s.", "Together these used 26 vCPU-minutes."]}}